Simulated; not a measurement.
{"formula": "BN", "space_group": "F-43m", "property": "point defect", "of": {"defect": "O on N's site"}, "method": {"name": "r²SCAN supercell at one k-point, searched from several starting structures in PBEsol, corrected for its size, and set against HSE06's band edges, with the energies of the states that are stable or nearly so from a larger supercell of 280 atoms", "program": "VASP 6.6.1, with our DFT code for the band edges and the permittivity, and pydefect 0.10.1 for the correction", "known_error": "Twenty donors' levels were 0.15 eV from measured ones on average, but the seven deeper than 0.1 eV were 0.4 off and the worst 1.4; formation energies were 0.5 eV off for Schottky and Frenkel pairs, nearly all in halides, and a like calculation of neutral oxygen vacancies was 0.8 eV off; those tests had no larger supercell."}, "notes": ["Charges from +1 to −1 were calculated, in a supercell of 128 atoms whose images lie 10.2 Å apart. There, at one mean-value k-point, away from Γ, VASP relaxed eight defect structures with PBEsol, and then, with r²SCAN, the best at each charge that the defect held. A relaxation stops, often at its first step in the second functional, once it is predicted to gain under 4 meV more in the first or 8 meV in the second, and that gain is counted. One that runs out of steps may have up to 50 meV left. The size correction (after Kumagai and Oba) uses a static permittivity of 6.9.", "The remaining notes are on the crystal's structure and ground state.", "The measured crystal that matches it was made under high pressure, and may be only metastable at normal pressure.", "A real form can lie above another if it is made at high pressure or temperature. DFT can also misrank two forms, as r²SCAN puts rutile above anatase, and hcp Co above bcc.", "The gap in r²SCAN is typically 20 to 30% too narrow, by our tests."], "caution": "Some of these results are doubtful; see the notes after them.", "structure": {"cell": {"a": 3.61}, "sites": [["B", "4a", 0, 0, 0], ["N", "4c", 0.25, 0.25, 0.25]], "relaxed_in": "r²SCAN", "starting_structure": "a measured one from the Crystallography Open Database"}, "values": {"host_band_gap_eV": 5.8, "stable_charges": [1, 0], "further_charges_may_be_stable": true, "transition_levels": [{"charges": "+1/0", "above_valence_band_eV": null, "below_conduction_band_eV": null}], "formation_energy_with_fermi_level_at_valence_band_top_eV": {"+1": -1.57, "0": null, "-1": 9.86}, "formation_energy_with_fermi_level_in_mid_gap_eV": 1.33, "growth_for_these_energies": {"favours_the_defect": "most", "chemical_potentials_from_elements_at_0_K_eV": {"O": -4.11, "N": -2.45}, "in_equilibrium_with": ["solid B₆O from the Materials Project", "solid B₂O₃ from the Materials Project"]}, "unpaired_electrons": {"+1": 0, "0": 1}}, "ground_state": {"method": "r²SCAN", "program": "our DFT code", "energy_above_hull_meV_per_atom": 59, "magnetic_order": "none"}, "notes_on_the_results": {"notes": ["Aligned by the mean electrostatic potential, HSE06's valence-band top lies 0.70 eV below r²SCAN's, and its conduction-band bottom 0.12 eV above r²SCAN's, whose gap is 4.98 eV with the supercell's settings. Unless it is said below, a deep level stays put while those edges move, so its depth changes by that edge's shift.", "With r²SCAN, VASP also relaxed the states that are stable or nearly so in a larger supercell, of 280 atoms whose images lie 13.0 Å apart, and corrected them likewise. That changed their energies by −0.03 eV at +1 and 0.00 eV at 0 with the electron trapped. The results include those changes, while the structures, the relaxation that follows a capture and any other state's energy are the first cell's. Counting from the valence-band top, the first cell alone gave (+1/0) at 5.17 eV. Not all of that is settled.", "It isn't known whether the defect can turn negative.", "At a charge of +1, it has 4 B at 1.64 Å, where N had 4 B at 1.56 Å. At a charge of 0 the defect has the localised electron. 49% of its orbital is on one B, with 8% on one O nearby. The B's 3 bonds to N, of 1.53 Å, shorten by 0.03 Å, and its bond to O, of 1.63 Å, lengthens by 0.49 Å. The B moves 0.32 Å relative to those neighbours.", "At a charge of −1 it or the atoms near it can rearrange, but the best such structure that was found misses being stable by 0.44 eV where it comes nearest: it has 3 B at 1.54 Å, where N had 4 B at 1.56 Å.", "The following capture's numbers are only for information, and aren't settled, since the energy of one of its two charges isn't. At a charge of 0 the defect can capture a hole from the valence-band top, which frees 5.20 eV. The atoms then move, by 1.4 amu^½ Å in mass-weighted distance, and give 0.92 eV to phonons, so the emission peaks at 4.28 eV. Of that relaxation, 0.15 eV is the correction for the cell's size, mostly for the ions' polarisation beyond it. The motion and its forces are only those within the cell. By the forces that set off that motion, the phonons' mean energy is 92 meV, and so the Huang–Rhys factor is 10. That makes the band 0.69 eV wide at half its height in the cold, and 0.71 eV at 300 K. The two states' parabolas cross 5.0 eV up, which is the classical barrier to capture without light. Any error in HSE06's gap passes into these energies.", "At a charge of 0 the electron is loosely trapped. In our tests such ones came out up to 1.1 eV deeper than in HSE06, so that charge's energy and levels aren't settled.", "These numbers aren't settled, and are only for information. With the Fermi level at the valence-band top, the formation energy came out at 3.63 eV at a charge of 0. A localised carrier's energy is from an orbital of the distorted cell without it, and moves with its band edge from r²SCAN to HSE06. Counted from the valence-band top, the runs put the level (+1/0) at 5.20 eV.", "N₂ and O₂ are taken as no richer than at 1000 K and 1 bar, and all else is at 0 K. With the Fermi level less than 1.57 eV above the valence-band top its energy is below zero, so it would form until it had pushed the Fermi level back.", "Only the nearest neighbours are listed, so longer bonds may be left out. HSE06 often makes so wide a gap too narrow, by a few tenths of an eV or, in the widest, by over 2 eV, so levels may lie further from one edge or both than is given, and one just inside the true gap may be missed. The edges' error also passes into the formation energies of charged states, and of those with a shallow or localised carrier.", "The remaining notes are on the crystal's structure and ground state.", "The crystal lies 59 meV per atom above another structure of this formula, a measured one (COD 9008997) in space group P6_3/mmc, whose strongest bonds, judged by their lengths, form layers."]}, "run_times": {"this_property": ["Our DFT code, r²SCAN single point (2 atoms, 9×9×9 k-mesh): 5 s on 4 vCPUs (AMD EPYC).", "Our DFT code, HSE06 single point with band energies (2 atoms, 432 k-points, bands at 1 k-point): 8 s on 16 vCPUs (AMD EPYC).", "Our DFT code, r²SCAN single point with band energies (2 atoms, 11×11×11 k-mesh, bands at 4 k-points): 2 s on 4 vCPUs (Intel Xeon 6975P-C).", "Our DFT code, r²SCAN DFPT Γ-point phonons, permittivity and Born charges with their ground state (2 atoms, 9×9×9 k-mesh, 9×9×9 k-mesh for the density and further k-points of its own for the field's response): 5 s on 4 vCPUs (Intel Xeon 6975P-C).", "pydefect, finite-size charge corrections, 12 runs: 2 to 4 s each on 4 vCPUs, summing to 35 s.", "Its runs, timed or not, include those on the perfect crystal, and any on an element, but not those behind its hull of competing phases."]}}